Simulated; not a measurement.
{"formula": "Ta2Nb10InSn3", "space_group": "Pmmm", "property": "plasma frequency and Fermi velocity", "method": {"name": "r²SCAN", "program": "The DFT code and BoltzTraP2 26.3.1", "known_error": "In our tests on 28 metals, its plasma frequencies missed the measured ones by 13% in the median and were mostly too high, most of all in the magnets Fe and FeSn, at 1.7 and 2.6 times the measured."}, "notes": ["BoltzTraP2 interpolated the bands from 2119 irreducible k-points. The sums over the Fermi surface are at 300 K, without spin–orbit coupling. The plasma frequency is Drude's, unscreened. All electrons are taken to have one mean free path λ, which isn't calculated. Correlations that make electrons heavier are left out."], "values": {"plasma_frequency_eV": 3.01, "rms_fermi_velocity_1e5_m_per_s": 2.25, "resistivity_times_mean_free_path_1e-16_ohm_m2": 13.2, "lowest_plasma_frequency_eV": 2.86, "highest_plasma_frequency_eV": 3.19, "resistivity_times_mean_free_path_along_best_axis_1e-16_ohm_m2": 12.6, "resistivity_times_mean_free_path_along_worst_axis_1e-16_ohm_m2": 14.2}, "structure": {"cell": {"a": 5.286, "b": 5.371, "c": 10.516}, "sites": [["Ta", "2m", 0, 0.2504, 0], ["Nb", "2n", 0, 0.2513, 0.5], ["Nb", "2s", 0.5, 0, 0.1238], ["Nb", "2s", 0.5, 0, 0.3782], ["Nb", "4x", 0.2408, 0.5, 0.2483], ["In", "1h", 0.5, 0.5, 0.5], ["Sn", "1f", 0.5, 0.5, 0], ["Sn", "2q", 0, 0, 0.25]], "relaxed_in": "r²SCAN", "starting_structure": "a calculated one, made by putting other elements into a structure from the Materials Project or the Crystallography Open Database and relaxing it with the learned potential PET-OMat"}, "ground_state": {"method": "r²SCAN", "program": "dft", "energy_above_hull_meV_per_atom": 33, "magnetic_order": "none"}, "notes_on_the_results": {"notes": ["The plasma frequency is 3.19 eV along c, 2.98 along b and 2.86 along a, with a root mean square of 3.01. On their own k-mesh, these sums have 1.29 states per eV and atom at the Fermi level.", "The resistivity times λ is 12.6 × 10⁻¹⁶ Ω m² along c, 13.0 along b and 14.2 along a, with a harmonic mean of 13.2."]}, "run_times": {"this_property": ["r²SCAN single point with band energies, 11 runs (16 atoms, 144 k-points): from 20 s (bands at 56 k-points) to 60 s (bands at 707 k-points) on 16 vCPUs (AMD EPYC), summing to 7.6 min.", "BoltzTraP2, band interpolation and Boltzmann transport, 5 runs (16 atoms, 15 bands): from 3 s (56 irreducible k-points) to 25 s (2,119 irreducible k-points) on 4 vCPUs (Intel Xeon), summing to 40 s.", "Together these used 2.1 vCPU-hours."]}}